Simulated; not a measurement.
{"material": "amorphous Tm₀.₈Y₀.₂O₁.₅ on GaN", "family": "amorphous insulators on GaN and silicon carbide", "design": {"channel": "GaN", "host": "Tm", "guest": "Y", "share": 0.2, "nitrogen": 0}, "what": "one periodic stack of partly crystallised Tm₀.₈Y₀.₂O₁.₅ and GaN(0001), with two interfaces", "formula": "Ga120Tm32Y8H18N120O69", "method": "Quenched from the melt with the learned potential PET-MAD, and partly relaxed in r²SCAN (our DFT code) with the channel's inner planes held. The barriers use this stack's line-up, HSE06 edges for the channel, and dielectric-dependent PBE0 edges for the vibrating glass. The channel is two mirrored halves, whose backs are capped with hydrogen and face each other across a gap.", "check_against_measurements": {"summary": "Barriers for holes were compared with 18 photoemission values from three groups, mostly of simple oxides on GaN. A change of insulator within one group's values was 0.63 eV off, against 1.03 eV for predicting no change, but among the metal oxides alone it was hardly better than predicting no change. Barriers for electrons failed the same check (1.6 eV off, no better than no change), and oxynitrides, the interface's own dipole and the other properties are unchecked.", "properties": {"barrier for holes": {"bar": "missed, with an error in a change of 0.63 eV, where 0.5 was allowed and predicting no change gives 1.03", "least_change_taken_as_resolved": "0.65 eV"}}, "failed": {"barrier for electrons": "an error in a change of 1.63 eV, against a bar of 0.50 and 1.60 for predicting no change"}}, "known_limit": "Against 12 measured cases on GaN and SiC, ten of this method's conduction edges were within about 0.8 eV, as often high as low. MgO's was about 3 eV too low, and that of an oxide of Al and Ti 1.5 eV too high. So a change in the barrier for electrons between insulators was no better than predicting none. Where our DFT code holds a lanthanide's 4f shell in the core, it uses pslibrary's PAW files with an added f projector. That projector was set by agreement with VASP, so a repeat in VASP isn't wholly independent.", "caveats": ["The learned potential treated Tm as Lu. DFT has Tm with its 4f shell in the core, so the edges leave out any 4f levels.", "By our own rule, a cell is partly crystallised if its cations' strongest Bragg peak is over half a perfect crystal's. Glassy ones have 0.15 to 0.4 of it, and some lie between.", "The hybrid's gaps of these glasses can miss those of real films by about 2 eV either way. Silica's is 9.9 eV against a measured 8.9 (Afanas'ev and Stesmans, 2000), and MgO's barriers on GaN are 2.3 eV for holes and 0.1 for electrons, against a measured 1.2 and 2.8 (Supardan and colleagues, 2019)."], "quench_ps": 13.8, "partly_crystallised": true, "strongest_bragg_peak_of_the_cations": 0.577, "barriers_ev": {"electrons": 1.402, "holes": 1.142}, "r2scan_gap_at_one_k_point_ev": 2.267, "largest_force_left_ev_angstrom": 0.085, "structure_from_learned_potential": {"lattice_angstrom": [[9.567, 5.524, 0.0], [-9.567, 5.524, 0.0], [0.0, 0.0, 45.184]], "sites_fractional": [["Ga", 0.9965, 0.4994, 0.6203], ["Ga", 0.1621, 0.8302, 0.6211], ["Ga", 0.9944, 0.9964, 0.621], ["Ga", 0.1618, 0.3302, 0.6203], ["Ga", 0.3285, 0.666, 0.6212], ["Ga", 0.3282, 0.1642, 0.6215], ["Ga", 0.4953, 0.4976, 0.6206], ["Ga", 0.6622, 0.8298, 0.6193], ["Ga", 0.4959, 0.9969, 0.619], ["Ga", 0.6635, 0.3332, 0.6194], ["Ga", 0.8277, 0.6629, 0.6212], ["Ga", 0.8308, 0.1675, 0.6212], ["N", 0.1627, 0.6658, 0.6064], ["N", 0.3281, 0.9981, 0.607], ["N", 0.1624, 0.1632, 0.6067], ["N", 0.3294, 0.4986, 0.6069], ["N", 0.4951, 0.8293, 0.6059], ["N", 0.4942, 0.3305, 0.6068], ["N", 0.6619, 0.663, 0.6063], ["N", 0.8299, 0.0002, 0.607], ["N", 0.6637, 0.1654, 0.6064], ["N", 0.8305, 0.4996, 0.6061], ["N", 0.9958, 0.8306, 0.607], ["N", 0.9962, 0.3321, 0.6068], ["Ga", 0.1664, 0.6667, 0.5634], ["Ga", 0.3323, 0.9998, 0.5635], ["Ga", 0.1663, 0.1661, 0.5636], ["Ga", 0.3331, 0.5001, 0.5636], ["Ga", 0.4991, 0.8323, 0.5631], ["Ga", 0.499, 0.3329, 0.5634], ["Ga", 0.6663, 0.6659, 0.5633], ["Ga", 0.8334, 0.0005, 0.5635], ["Ga", 0.6668, 0.1667, 0.5632], ["Ga", 0.8334, 0.5005, 0.5632], ["Ga", 0.9995, 0.8329, 0.5637], ["Ga", 0.9995, 0.3332, 0.5634], ["N", 0.0, 0.5, 0.5493], ["N", 0.1667, 0.8333, 0.5493], ["N", 0.0, 0.0, 0.5493], ["N", 0.1667, 0.3333, 0.5493], ["N", 0.3333, 0.6667, 0.5493], ["N", 0.3333, 0.1667, 0.5493], ["N", 0.5, 0.5, 0.5493], ["N", 0.6667, 0.8333, 0.5493], ["N", 0.5, 0.0, 0.5493], ["N", 0.6667, 0.3333, 0.5493], ["N", 0.8333, 0.6667, 0.5493], ["N", 0.8333, 0.1667, 0.5493], ["Ga", 0.0, 0.5, 0.506], ["Ga", 0.1667, 0.8333, 0.506], ["Ga", 0.0, 0.0, 0.506], ["Ga", 0.1667, 0.3333, 0.506], ["Ga", 0.3333, 0.6667, 0.506], ["Ga", 0.3333, 0.1667, 0.506], ["Ga", 0.5, 0.5, 0.506], ["Ga", 0.6667, 0.8333, 0.506], ["Ga", 0.5, 0.0, 0.506], ["Ga", 0.6667, 0.3333, 0.506], ["Ga", 0.8333, 0.6667, 0.506], ["Ga", 0.8333, 0.1667, 0.506], ["N", 0.1667, 0.6667, 0.4918], ["N", 0.3333, 1.0, 0.4918], ["N", 0.1667, 0.1667, 0.4918], ["N", 0.3333, 0.5, 0.4918], ["N", 0.5, 0.8333, 0.4918], ["N", 0.5, 0.3333, 0.4918], ["N", 0.6667, 0.6667, 0.4918], ["N", 0.8333, 1.0, 0.4918], ["N", 0.6667, 0.1667, 0.4918], ["N", 0.8333, 0.5, 0.4918], ["N", 0.0, 0.8333, 0.4918], ["N", 1.0, 0.3333, 0.4918], ["Ga", 0.1667, 0.6667, 0.4485], ["Ga", 0.3333, 1.0, 0.4485], ["Ga", 0.1667, 0.1667, 0.4485], ["Ga", 0.3333, 0.5, 0.4485], ["Ga", 0.5, 0.8333, 0.4485], ["Ga", 0.5, 0.3333, 0.4485], ["Ga", 0.6667, 0.6667, 0.4485], ["Ga", 0.8333, 1.0, 0.4485], ["Ga", 0.6667, 0.1667, 0.4485], ["Ga", 0.8333, 0.5, 0.4485], ["Ga", 0.0, 0.8333, 0.4485], ["Ga", 1.0, 0.3333, 0.4485], ["N", 0.0, 0.5, 0.4344], ["N", 0.1667, 0.8333, 0.4344], ["N", 0.0, 0.0, 0.4344], ["N", 0.1667, 0.3333, 0.4344], ["N", 0.3333, 0.6667, 0.4344], ["N", 0.3333, 0.1667, 0.4344], ["N", 0.5, 0.5, 0.4344], ["N", 0.6667, 0.8333, 0.4344], ["N", 0.5, 0.0, 0.4344], ["N", 0.6667, 0.3333, 0.4344], ["N", 0.8333, 0.6667, 0.4344], ["N", 0.8333, 0.1667, 0.4344], ["Ga", 0.0, 0.5, 0.391], ["Ga", 0.1667, 0.8333, 0.391], ["Ga", 0.0, 0.0, 0.391], ["Ga", 0.1667, 0.3333, 0.391], ["Ga", 0.3333, 0.6667, 0.391], ["Ga", 0.3333, 0.1667, 0.391], ["Ga", 0.5, 0.5, 0.391], ["Ga", 0.6667, 0.8333, 0.391], ["Ga", 0.5, 0.0, 0.391], ["Ga", 0.6667, 0.3333, 0.391], ["Ga", 0.8333, 0.6667, 0.391], ["Ga", 0.8333, 0.1667, 0.391], ["N", 0.1667, 0.6667, 0.3769], ["N", 0.3333, 1.0, 0.3769], ["N", 0.1667, 0.1667, 0.3769], ["N", 0.3333, 0.5, 0.3769], ["N", 0.5, 0.8333, 0.3769], ["N", 0.5, 0.3333, 0.3769], ["N", 0.6667, 0.6667, 0.3769], ["N", 0.8333, 1.0, 0.3769], ["N", 0.6667, 0.1667, 0.3769], ["N", 0.8333, 0.5, 0.3769], ["N", 0.0, 0.8333, 0.3769], ["N", 1.0, 0.3333, 0.3769], ["H", 0.3333, 1.0, 0.3543], ["H", 0.1667, 0.1667, 0.3543], ["H", 0.3333, 0.5, 0.3543], ["H", 0.5, 0.8333, 0.3543], ["H", 0.6667, 0.6667, 0.3543], ["H", 0.6667, 0.1667, 0.3543], ["H", 0.8333, 0.5, 0.3543], ["H", 0.0, 0.8333, 0.3543], ["H", 1.0, 0.3333, 0.3543], ["Ga", 0.0032, 0.5089, 0.0025], ["Ga", 0.1715, 0.8401, 0.0001], ["Ga", 0.0056, 0.005, 0.9984], ["Ga", 0.1695, 0.3338, 0.0008], ["Ga", 0.3401, 0.6767, 0.0013], ["Ga", 0.3352, 0.1725, 0.9982], ["Ga", 0.504, 0.5098, 0.9993], ["Ga", 0.6724, 0.8438, 0.998], ["Ga", 0.5118, 0.0124, 0.9991], ["Ga", 0.667, 0.3419, 0.0005], ["Ga", 0.8356, 0.6737, 0.9984], ["Ga", 0.8397, 0.1745, 0.0102], ["N", 0.1718, 0.6745, 0.0152], ["N", 0.3417, 0.0085, 0.0132], ["N", 0.1687, 0.1688, 0.0146], ["N", 0.3349, 0.5056, 0.0139], ["N", 0.5073, 0.8434, 0.014], ["N", 0.4999, 0.3401, 0.0142], ["N", 0.6709, 0.6767, 0.0135], ["N", 0.8396, 0.0063, 0.0145], ["N", 0.6727, 0.177, 0.0151], ["N", 0.8348, 0.5073, 0.0145], ["N", 0.003, 0.8381, 0.0138], ["N", 0.0063, 0.3417, 0.0158], ["Ga", 0.1681, 0.6686, 0.0579], ["Ga", 0.3343, 0.0014, 0.0567], ["Ga", 0.167, 0.1662, 0.0573], ["Ga", 0.3342, 0.5009, 0.0573], ["Ga", 0.5015, 0.8348, 0.0572], ["Ga", 0.499, 0.334, 0.0571], ["Ga", 0.6674, 0.6677, 0.0568], ["Ga", 0.8341, 0.9976, 0.0583], ["Ga", 0.6647, 0.1675, 0.0588], ["Ga", 0.833, 0.5014, 0.0575], ["Ga", 0.0002, 0.8334, 0.0569], ["Ga", 0.0034, 0.3365, 0.0592], ["N", 0.0, 0.5, 0.0716], ["N", 0.1667, 0.8333, 0.0716], ["N", 0.0, 0.0, 0.0716], ["N", 0.1667, 0.3333, 0.0716], ["N", 0.3333, 0.6667, 0.0716], ["N", 0.3333, 0.1667, 0.0716], ["N", 0.5, 0.5, 0.0716], ["N", 0.6667, 0.8333, 0.0716], ["N", 0.5, 0.0, 0.0716], ["N", 0.6667, 0.3333, 0.0716], ["N", 0.8333, 0.6667, 0.0716], ["N", 0.8333, 0.1667, 0.0716], ["Ga", 0.0, 0.5, 0.115], ["Ga", 0.1667, 0.8333, 0.115], ["Ga", 0.0, 0.0, 0.115], ["Ga", 0.1667, 0.3333, 0.115], ["Ga", 0.3333, 0.6667, 0.115], ["Ga", 0.3333, 0.1667, 0.115], ["Ga", 0.5, 0.5, 0.115], ["Ga", 0.6667, 0.8333, 0.115], ["Ga", 0.5, 0.0, 0.115], ["Ga", 0.6667, 0.3333, 0.115], ["Ga", 0.8333, 0.6667, 0.115], ["Ga", 0.8333, 0.1667, 0.115], ["N", 0.1667, 0.6667, 0.1291], ["N", 0.3333, 1.0, 0.1291], ["N", 0.1667, 0.1667, 0.1291], ["N", 0.3333, 0.5, 0.1291], ["N", 0.5, 0.8333, 0.1291], ["N", 0.5, 0.3333, 0.1291], ["N", 0.6667, 0.6667, 0.1291], ["N", 0.8333, 1.0, 0.1291], ["N", 0.6667, 0.1667, 0.1291], ["N", 0.8333, 0.5, 0.1291], ["N", 0.0, 0.8333, 0.1291], ["N", 1.0, 0.3333, 0.1291], ["Ga", 0.1667, 0.6667, 0.1724], ["Ga", 0.3333, 1.0, 0.1724], ["Ga", 0.1667, 0.1667, 0.1724], ["Ga", 0.3333, 0.5, 0.1724], ["Ga", 0.5, 0.8333, 0.1724], ["Ga", 0.5, 0.3333, 0.1724], ["Ga", 0.6667, 0.6667, 0.1724], ["Ga", 0.8333, 1.0, 0.1724], ["Ga", 0.6667, 0.1667, 0.1724], ["Ga", 0.8333, 0.5, 0.1724], ["Ga", 0.0, 0.8333, 0.1724], ["Ga", 1.0, 0.3333, 0.1724], ["N", 0.0, 0.5, 0.1866], ["N", 0.1667, 0.8333, 0.1866], ["N", 0.0, 0.0, 0.1866], ["N", 0.1667, 0.3333, 0.1866], ["N", 0.3333, 0.6667, 0.1866], ["N", 0.3333, 0.1667, 0.1866], ["N", 0.5, 0.5, 0.1866], ["N", 0.6667, 0.8333, 0.1866], ["N", 0.5, 0.0, 0.1866], ["N", 0.6667, 0.3333, 0.1866], ["N", 0.8333, 0.6667, 0.1866], ["N", 0.8333, 0.1667, 0.1866], ["Ga", 0.0, 0.5, 0.2299], ["Ga", 0.1667, 0.8333, 0.2299], ["Ga", 0.0, 0.0, 0.2299], ["Ga", 0.1667, 0.3333, 0.2299], ["Ga", 0.3333, 0.6667, 0.2299], ["Ga", 0.3333, 0.1667, 0.2299], ["Ga", 0.5, 0.5, 0.2299], ["Ga", 0.6667, 0.8333, 0.2299], ["Ga", 0.5, 0.0, 0.2299], ["Ga", 0.6667, 0.3333, 0.2299], ["Ga", 0.8333, 0.6667, 0.2299], ["Ga", 0.8333, 0.1667, 0.2299], ["N", 0.1667, 0.6667, 0.2441], ["N", 0.3333, 1.0, 0.2441], ["N", 0.1667, 0.1667, 0.2441], ["N", 0.3333, 0.5, 0.2441], ["N", 0.5, 0.8333, 0.2441], ["N", 0.5, 0.3333, 0.2441], ["N", 0.6667, 0.6667, 0.2441], ["N", 0.8333, 1.0, 0.2441], ["N", 0.6667, 0.1667, 0.2441], ["N", 0.8333, 0.5, 0.2441], ["N", 0.0, 0.8333, 0.2441], ["N", 1.0, 0.3333, 0.2441], ["H", 0.3333, 1.0, 0.2667], ["H", 0.1667, 0.1667, 0.2667], ["H", 0.3333, 0.5, 0.2667], ["H", 0.5, 0.8333, 0.2667], ["H", 0.6667, 0.6667, 0.2667], ["H", 0.6667, 0.1667, 0.2667], ["H", 0.8333, 0.5, 0.2667], ["H", 0.0, 0.8333, 0.2667], ["H", 1.0, 0.3333, 0.2667], ["O", 0.1461, 0.324, 0.9605], ["O", 0.869, 0.1755, 0.8443], ["Tm", 0.8021, 0.6349, 0.75], ["Tm", 0.1395, 0.1559, 0.6878], ["O", 0.4917, 0.0039, 0.84], ["Tm", 0.3408, 0.486, 0.8735], ["O", 0.5119, 0.5298, 0.9587], ["Y", 0.6408, 0.6874, 0.8118], ["O", 0.2829, 0.7552, 0.783], ["O", 0.8119, 0.6736, 0.8333], ["O", 0.4905, 0.9829, 0.6595], ["Tm", 0.4562, 0.8027, 0.7494], ["O", 0.9859, 0.4964, 0.6612], ["O", 0.157, 0.376, 0.8443], ["O", 0.1472, 0.4862, 0.7183], ["O", 0.9895, 0.6691, 0.7188], ["O", 0.9945, 0.9913, 0.6619], ["O", 0.326, 0.162, 0.6633], ["O", 0.8409, 0.8052, 0.8968], ["Tm", 0.2317, 0.1409, 0.7526], ["O", 0.5331, 0.1677, 0.7103], ["O", 0.3433, 0.1442, 0.8301], ["O", 0.2759, 0.3272, 0.7818], ["O", 0.3195, 0.6688, 0.8472], ["O", 0.3403, 0.6903, 0.96], ["Tm", 0.6561, 0.9901, 0.6819], ["O", 0.1586, 0.8399, 0.8413], ["Tm", 0.3589, 0.981, 0.8028], ["Tm", 0.995, 0.8412, 0.8125], ["Tm", 0.9707, 0.3297, 0.8781], ["O", 0.492, 0.6721, 0.8955], ["O", 0.9561, 0.6445, 0.7818], ["O", 0.4576, 0.5019, 0.8331], ["Tm", 0.0094, 0.3245, 0.748], ["O", 0.3031, 0.6517, 0.6615], ["O", 0.6706, 0.8788, 0.8361], ["O", 0.817, 0.6703, 0.6616], ["Tm", 0.8564, 0.9827, 0.8702], ["Tm", 0.8961, 0.4648, 0.8083], ["O", 0.6949, 0.8807, 0.9582], ["O", 0.6659, 0.3443, 0.66], ["Y", 0.3436, 0.9911, 0.6898], ["Tm", 0.4499, 0.331, 0.8077], ["O", 0.999, 0.663, 0.9052], ["Tm", 0.9838, 0.8213, 0.6874], ["Tm", 0.8366, 0.4812, 0.9357], ["O", 0.8746, 0.1303, 0.7817], ["O", 0.1564, 0.0094, 0.9033], ["Tm", 0.4953, 0.3611, 0.9349], ["Y", 0.2923, 0.0196, 0.869], ["Tm", 0.0398, 0.209, 0.8157], ["Y", 0.7613, 0.093, 0.9328], ["Y", 0.6519, 0.7097, 0.9278], ["Y", 0.2752, 0.5552, 0.8067], ["Tm", 0.6904, 0.0779, 0.8152], ["Tm", 0.1408, 0.6438, 0.6897], ["Tm", 0.4595, 0.4879, 0.7491], ["O", 0.1593, 0.3188, 0.6609], ["Tm", 0.5028, 0.8434, 0.8679], ["O", 0.8388, 0.6755, 0.9575], ["Tm", 0.6204, 0.1944, 0.7544], ["O", 0.8238, 0.798, 0.7184], ["O", 0.8256, 0.3099, 0.7317], ["O", 0.3291, 0.1916, 0.9583], ["O", 0.6576, 0.8292, 0.6602], ["O", 0.3336, 0.8608, 0.8936], ["O", 0.6757, 0.5024, 0.9073], ["O", 0.6171, 0.5073, 0.7799], ["O", 0.1592, 0.9459, 0.7778], ["O", 0.4774, 0.6434, 0.718], ["O", 0.3021, 0.8143, 0.7205], ["Tm", 0.5082, 0.3298, 0.6884], ["O", 0.6768, 0.968, 0.8965], ["O", 0.4292, 0.1836, 0.7707], ["O", 0.0387, 0.1503, 0.7317], ["O", 0.1579, 0.8227, 0.6629], ["O", 0.4911, 0.4947, 0.6624], ["O", 0.0099, 0.0041, 0.9582], ["O", 0.546, 0.0323, 0.9584], ["O", 0.0078, 0.506, 0.9622], ["O", 0.6578, 0.346, 0.9605], ["O", 0.9672, 0.1517, 0.9032], ["Y", 0.8392, 0.9688, 0.7485], ["O", 0.6544, 0.9508, 0.7272], ["Tm", 0.8291, 0.621, 0.8763], ["Tm", 0.139, 0.7689, 0.7544], ["O", 0.3296, 0.3174, 0.7165], ["O", 0.334, 0.3333, 0.9037], ["O", 0.6302, 0.5006, 0.7193], ["O", 0.8179, 0.1726, 0.6631], ["Tm", 0.8217, 0.3425, 0.685], ["Tm", 0.154, 0.1742, 0.9287], ["Tm", 0.6538, 0.6726, 0.688], ["O", 0.8216, 0.808, 0.7792], ["O", 0.0026, 0.0161, 0.8336], ["O", 0.1679, 0.9967, 0.7143], ["O", 0.5402, 0.9982, 0.7769], ["O", 0.8328, 0.3063, 0.9139], ["Tm", 0.3648, 0.8725, 0.9395], ["O", 0.1623, 0.5056, 0.8967], ["Y", 0.3094, 0.4932, 0.6875], ["O", 0.1842, 0.8485, 0.9593], ["Tm", 0.0167, 0.841, 0.932], ["Tm", 0.1764, 0.5069, 0.942], ["Tm", 0.1518, 0.6742, 0.871], ["O", 0.4675, 0.6521, 0.7785], ["O", 0.9474, 0.5045, 0.8538], ["O", 0.0528, 0.4235, 0.7907], ["O", 0.7091, 0.2804, 0.7992]]}, "structure_after_r2scan": {"lattice_angstrom": [[9.567, 5.524, 0.0], [-9.567, 5.524, 0.0], [0.0, 0.0, 45.184]], "sites_fractional": [["Ga", 0.9965, 0.498, 0.6195], ["Ga", 0.1623, 0.828, 0.6206], ["Ga", 0.9949, 0.9945, 0.6207], ["Ga", 0.162, 0.328, 0.6204], ["Ga", 0.3299, 0.6629, 0.6212], ["Ga", 0.3283, 0.1619, 0.6215], ["Ga", 0.4955, 0.4956, 0.6211], ["Ga", 0.6624, 0.8302, 0.6205], ["Ga", 0.4955, 0.9947, 0.6187], ["Ga", 0.6653, 0.3314, 0.6202], ["Ga", 0.8261, 0.6609, 0.6211], ["Ga", 0.8315, 0.1667, 0.6219], ["N", 0.1645, 0.6641, 0.6063], ["N", 0.328, 0.9964, 0.6067], ["N", 0.163, 0.1613, 0.6066], ["N", 0.3297, 0.4956, 0.6068], ["N", 0.4957, 0.8276, 0.606], ["N", 0.4958, 0.3289, 0.6073], ["N", 0.6608, 0.6629, 0.6067], ["N", 0.8301, 0.9992, 0.6073], ["N", 0.6645, 0.1638, 0.6066], ["N", 0.8299, 0.4982, 0.606], ["N", 0.9954, 0.8278, 0.6068], ["N", 0.9966, 0.3302, 0.6067], ["Ga", 0.1668, 0.6666, 0.5634], ["Ga", 0.3323, 0.9998, 0.5635], ["Ga", 0.1665, 0.1659, 0.5636], ["Ga", 0.3331, 0.4997, 0.5638], ["Ga", 0.4993, 0.832, 0.5633], ["Ga", 0.4993, 0.3328, 0.5638], ["Ga", 0.6659, 0.6662, 0.5636], ["Ga", 0.833, 0.0004, 0.5639], ["Ga", 0.6671, 0.1667, 0.5635], ["Ga", 0.833, 0.5003, 0.5633], ["Ga", 0.9994, 0.8325, 0.5637], ["Ga", 0.9995, 0.3326, 0.5636], ["N", 0.0, 0.5, 0.5493], ["N", 0.1667, 0.8333, 0.5493], ["N", 0.0, 0.0, 0.5493], ["N", 0.1667, 0.3333, 0.5493], ["N", 0.3333, 0.6667, 0.5493], ["N", 0.3333, 0.1667, 0.5493], ["N", 0.5, 0.5, 0.5493], ["N", 0.6667, 0.8333, 0.5493], ["N", 0.5, 0.0, 0.5493], ["N", 0.6667, 0.3333, 0.5493], ["N", 0.8333, 0.6667, 0.5493], ["N", 0.8333, 0.1667, 0.5493], ["Ga", 0.0, 0.5, 0.506], ["Ga", 0.1667, 0.8333, 0.506], ["Ga", 0.0, 0.0, 0.506], ["Ga", 0.1667, 0.3333, 0.506], ["Ga", 0.3333, 0.6667, 0.506], ["Ga", 0.3333, 0.1667, 0.506], ["Ga", 0.5, 0.5, 0.506], ["Ga", 0.6667, 0.8333, 0.506], ["Ga", 0.5, 0.0, 0.506], ["Ga", 0.6667, 0.3333, 0.506], ["Ga", 0.8333, 0.6667, 0.506], ["Ga", 0.8333, 0.1667, 0.506], ["N", 0.1667, 0.6667, 0.4918], ["N", 0.3333, 1.0, 0.4918], ["N", 0.1667, 0.1667, 0.4918], ["N", 0.3333, 0.5, 0.4918], ["N", 0.5, 0.8333, 0.4918], ["N", 0.5, 0.3333, 0.4918], ["N", 0.6667, 0.6667, 0.4918], ["N", 0.8333, 1.0, 0.4918], ["N", 0.6667, 0.1667, 0.4918], ["N", 0.8333, 0.5, 0.4918], ["N", 0.0, 0.8333, 0.4918], ["N", 1.0, 0.3333, 0.4918], ["Ga", 0.1667, 0.6667, 0.4485], ["Ga", 0.3333, 1.0, 0.4485], ["Ga", 0.1667, 0.1667, 0.4485], ["Ga", 0.3333, 0.5, 0.4485], ["Ga", 0.5, 0.8333, 0.4485], ["Ga", 0.5, 0.3333, 0.4485], ["Ga", 0.6667, 0.6667, 0.4485], ["Ga", 0.8333, 1.0, 0.4485], ["Ga", 0.6667, 0.1667, 0.4485], ["Ga", 0.8333, 0.5, 0.4485], ["Ga", 0.0, 0.8333, 0.4485], ["Ga", 1.0, 0.3333, 0.4485], ["N", 0.0, 0.5, 0.4344], ["N", 0.1667, 0.8333, 0.4344], ["N", 0.0, 0.0, 0.4344], ["N", 0.1667, 0.3333, 0.4344], ["N", 0.3333, 0.6667, 0.4344], ["N", 0.3333, 0.1667, 0.4344], ["N", 0.5, 0.5, 0.4344], ["N", 0.6667, 0.8333, 0.4344], ["N", 0.5, 0.0, 0.4344], ["N", 0.6667, 0.3333, 0.4344], ["N", 0.8333, 0.6667, 0.4344], ["N", 0.8333, 0.1667, 0.4344], ["Ga", 0.0, 0.5, 0.391], ["Ga", 0.1667, 0.8333, 0.391], ["Ga", 0.0, 0.0, 0.391], ["Ga", 0.1667, 0.3333, 0.391], ["Ga", 0.3333, 0.6667, 0.391], ["Ga", 0.3333, 0.1667, 0.391], ["Ga", 0.5, 0.5, 0.391], ["Ga", 0.6667, 0.8333, 0.391], ["Ga", 0.5, 0.0, 0.391], ["Ga", 0.6667, 0.3333, 0.391], ["Ga", 0.8333, 0.6667, 0.391], ["Ga", 0.8333, 0.1667, 0.391], ["N", 0.1667, 0.6667, 0.3769], ["N", 0.3333, 1.0, 0.3769], ["N", 0.1667, 0.1667, 0.3769], ["N", 0.3333, 0.5, 0.3769], ["N", 0.5, 0.8333, 0.3769], ["N", 0.5, 0.3333, 0.3769], ["N", 0.6667, 0.6667, 0.3769], ["N", 0.8333, 1.0, 0.3769], ["N", 0.6667, 0.1667, 0.3769], ["N", 0.8333, 0.5, 0.3769], ["N", 0.0, 0.8333, 0.3769], ["N", 1.0, 0.3333, 0.3769], ["H", 0.3333, 1.0, 0.3543], ["H", 0.1667, 0.1667, 0.3543], ["H", 0.3333, 0.5, 0.3543], ["H", 0.5, 0.8333, 0.3543], ["H", 0.6667, 0.6667, 0.3543], ["H", 0.6667, 0.1667, 0.3543], ["H", 0.8333, 0.5, 0.3543], ["H", 0.0, 0.8333, 0.3543], ["H", 1.0, 0.3333, 0.3543], ["Ga", 0.0068, 0.5055, 0.0016], ["Ga", 0.1694, 0.8362, 0.0008], ["Ga", 0.0051, 0.0008, 0.998], ["Ga", 0.1705, 0.3298, 0.0004], ["Ga", 0.341, 0.6771, 0.001], ["Ga", 0.3361, 0.1679, 0.998], ["Ga", 0.5034, 0.5065, 0.9986], ["Ga", 0.6723, 0.8386, 0.9985], ["Ga", 0.514, 0.009, 0.9991], ["Ga", 0.6676, 0.3386, 0.0007], ["Ga", 0.8353, 0.6686, 0.9981], ["Ga", 0.8396, 0.1721, 0.0101], ["N", 0.1721, 0.6715, 0.0153], ["N", 0.3424, 0.0042, 0.0132], ["N", 0.1695, 0.1649, 0.0143], ["N", 0.3351, 0.5042, 0.0133], ["N", 0.5088, 0.8407, 0.0144], ["N", 0.5, 0.3376, 0.0139], ["N", 0.6706, 0.6714, 0.0135], ["N", 0.84, 0.004, 0.0143], ["N", 0.6726, 0.1741, 0.0154], ["N", 0.8377, 0.5037, 0.0142], ["N", 0.0013, 0.8345, 0.014], ["N", 0.0078, 0.338, 0.0155], ["Ga", 0.1679, 0.6681, 0.0578], ["Ga", 0.3345, 0.0011, 0.0566], ["Ga", 0.1671, 0.1657, 0.057], ["Ga", 0.3343, 0.5008, 0.0568], ["Ga", 0.5014, 0.8344, 0.0572], ["Ga", 0.4988, 0.3339, 0.0568], ["Ga", 0.6672, 0.6667, 0.0566], ["Ga", 0.8342, 0.9973, 0.0581], ["Ga", 0.6645, 0.1673, 0.0587], ["Ga", 0.8337, 0.5013, 0.0571], ["Ga", 0.9997, 0.8329, 0.0569], ["Ga", 0.0036, 0.3365, 0.0589], ["N", 0.0, 0.5, 0.0716], ["N", 0.1667, 0.8333, 0.0716], ["N", 0.0, 0.0, 0.0716], ["N", 0.1667, 0.3333, 0.0716], ["N", 0.3333, 0.6667, 0.0716], ["N", 0.3333, 0.1667, 0.0716], ["N", 0.5, 0.5, 0.0716], ["N", 0.6667, 0.8333, 0.0716], ["N", 0.5, 0.0, 0.0716], ["N", 0.6667, 0.3333, 0.0716], ["N", 0.8333, 0.6667, 0.0716], ["N", 0.8333, 0.1667, 0.0716], ["Ga", 0.0, 0.5, 0.115], ["Ga", 0.1667, 0.8333, 0.115], ["Ga", 0.0, 0.0, 0.115], ["Ga", 0.1667, 0.3333, 0.115], ["Ga", 0.3333, 0.6667, 0.115], ["Ga", 0.3333, 0.1667, 0.115], ["Ga", 0.5, 0.5, 0.115], ["Ga", 0.6667, 0.8333, 0.115], ["Ga", 0.5, 0.0, 0.115], ["Ga", 0.6667, 0.3333, 0.115], ["Ga", 0.8333, 0.6667, 0.115], ["Ga", 0.8333, 0.1667, 0.115], ["N", 0.1667, 0.6667, 0.1291], ["N", 0.3333, 1.0, 0.1291], ["N", 0.1667, 0.1667, 0.1291], ["N", 0.3333, 0.5, 0.1291], ["N", 0.5, 0.8333, 0.1291], ["N", 0.5, 0.3333, 0.1291], ["N", 0.6667, 0.6667, 0.1291], ["N", 0.8333, 1.0, 0.1291], ["N", 0.6667, 0.1667, 0.1291], ["N", 0.8333, 0.5, 0.1291], ["N", 0.0, 0.8333, 0.1291], ["N", 1.0, 0.3333, 0.1291], ["Ga", 0.1667, 0.6667, 0.1724], ["Ga", 0.3333, 1.0, 0.1724], ["Ga", 0.1667, 0.1667, 0.1724], ["Ga", 0.3333, 0.5, 0.1724], ["Ga", 0.5, 0.8333, 0.1724], ["Ga", 0.5, 0.3333, 0.1724], ["Ga", 0.6667, 0.6667, 0.1724], ["Ga", 0.8333, 1.0, 0.1724], ["Ga", 0.6667, 0.1667, 0.1724], ["Ga", 0.8333, 0.5, 0.1724], ["Ga", 0.0, 0.8333, 0.1724], ["Ga", 1.0, 0.3333, 0.1724], ["N", 0.0, 0.5, 0.1866], ["N", 0.1667, 0.8333, 0.1866], ["N", 0.0, 0.0, 0.1866], ["N", 0.1667, 0.3333, 0.1866], ["N", 0.3333, 0.6667, 0.1866], ["N", 0.3333, 0.1667, 0.1866], ["N", 0.5, 0.5, 0.1866], ["N", 0.6667, 0.8333, 0.1866], ["N", 0.5, 0.0, 0.1866], ["N", 0.6667, 0.3333, 0.1866], ["N", 0.8333, 0.6667, 0.1866], ["N", 0.8333, 0.1667, 0.1866], ["Ga", 0.0, 0.5, 0.2299], ["Ga", 0.1667, 0.8333, 0.2299], ["Ga", 0.0, 0.0, 0.2299], ["Ga", 0.1667, 0.3333, 0.2299], ["Ga", 0.3333, 0.6667, 0.2299], ["Ga", 0.3333, 0.1667, 0.2299], ["Ga", 0.5, 0.5, 0.2299], ["Ga", 0.6667, 0.8333, 0.2299], ["Ga", 0.5, 0.0, 0.2299], ["Ga", 0.6667, 0.3333, 0.2299], ["Ga", 0.8333, 0.6667, 0.2299], ["Ga", 0.8333, 0.1667, 0.2299], ["N", 0.1667, 0.6667, 0.2441], ["N", 0.3333, 1.0, 0.2441], ["N", 0.1667, 0.1667, 0.2441], ["N", 0.3333, 0.5, 0.2441], ["N", 0.5, 0.8333, 0.2441], ["N", 0.5, 0.3333, 0.2441], ["N", 0.6667, 0.6667, 0.2441], ["N", 0.8333, 1.0, 0.2441], ["N", 0.6667, 0.1667, 0.2441], ["N", 0.8333, 0.5, 0.2441], ["N", 0.0, 0.8333, 0.2441], ["N", 1.0, 0.3333, 0.2441], ["H", 0.3333, 1.0, 0.2667], ["H", 0.1667, 0.1667, 0.2667], ["H", 0.3333, 0.5, 0.2667], ["H", 0.5, 0.8333, 0.2667], ["H", 0.6667, 0.6667, 0.2667], ["H", 0.6667, 0.1667, 0.2667], ["H", 0.8333, 0.5, 0.2667], ["H", 0.0, 0.8333, 0.2667], ["H", 1.0, 0.3333, 0.2667], ["O", 0.1578, 0.3169, 0.9599], ["O", 0.8655, 0.1549, 0.8451], ["Tm", 0.807, 0.6284, 0.749], ["Tm", 0.1364, 0.1463, 0.6881], ["O", 0.4944, 0.9828, 0.8422], ["Tm", 0.3452, 0.4591, 0.8711], ["O", 0.5069, 0.5197, 0.9577], ["Y", 0.641, 0.6672, 0.8121], ["O", 0.2752, 0.7301, 0.7807], ["O", 0.8196, 0.6417, 0.8306], ["O", 0.4851, 0.9763, 0.6588], ["Tm", 0.4526, 0.7799, 0.7493], ["O", 0.9877, 0.4967, 0.66], ["O", 0.1574, 0.3591, 0.8434], ["O", 0.1302, 0.4672, 0.716], ["O", 0.9896, 0.6573, 0.7171], ["O", 0.9959, 0.9831, 0.6612], ["O", 0.3255, 0.1547, 0.6634], ["O", 0.8424, 0.7867, 0.8958], ["Tm", 0.2257, 0.1353, 0.7539], ["O", 0.5356, 0.1519, 0.7096], ["O", 0.3563, 0.1217, 0.8274], ["O", 0.2136, 0.3075, 0.7779], ["O", 0.3238, 0.6508, 0.8458], ["O", 0.3446, 0.6993, 0.96], ["Tm", 0.651, 0.9959, 0.6836], ["O", 0.1639, 0.823, 0.8409], ["Tm", 0.3461, 0.9291, 0.8069], ["Tm", 0.998, 0.8279, 0.8112], ["Tm", 0.9706, 0.3127, 0.8782], ["O", 0.4865, 0.6423, 0.8953], ["O", 0.9667, 0.6459, 0.7799], ["O", 0.4792, 0.4702, 0.8339], ["Tm", 0.0142, 0.3135, 0.75], ["O", 0.3088, 0.6407, 0.6614], ["O", 0.673, 0.8621, 0.8366], ["O", 0.8087, 0.6653, 0.6613], ["Tm", 0.8589, 0.9661, 0.8698], ["Tm", 0.8866, 0.4682, 0.8091], ["O", 0.6971, 0.8666, 0.9589], ["O", 0.672, 0.3388, 0.6608], ["Y", 0.3401, 0.9834, 0.6894], ["Tm", 0.5109, 0.313, 0.8107], ["O", 0.0013, 0.6471, 0.9056], ["Tm", 0.98, 0.8105, 0.6866], ["Tm", 0.842, 0.4635, 0.9358], ["O", 0.8638, 0.1163, 0.7823], ["O", 0.1628, 0.9919, 0.9044], ["Tm", 0.499, 0.3506, 0.9345], ["Y", 0.2952, 0.0088, 0.8688], ["Tm", 0.0388, 0.1928, 0.8148], ["Y", 0.7661, 0.0724, 0.9331], ["Y", 0.6527, 0.7017, 0.927], ["Y", 0.2599, 0.5307, 0.8049], ["Tm", 0.6883, 0.0619, 0.8162], ["Tm", 0.1471, 0.6385, 0.6883], ["Tm", 0.4622, 0.46, 0.7513], ["O", 0.1592, 0.3095, 0.6607], ["Tm", 0.5035, 0.8203, 0.8691], ["O", 0.8353, 0.6601, 0.9574], ["Tm", 0.6147, 0.184, 0.754], ["O", 0.8226, 0.7897, 0.7183], ["O", 0.8205, 0.2948, 0.7339], ["O", 0.3329, 0.1751, 0.9577], ["O", 0.6562, 0.8335, 0.6614], ["O", 0.3348, 0.8453, 0.8936], ["O", 0.6806, 0.4807, 0.9068], ["O", 0.6378, 0.5051, 0.7803], ["O", 0.1756, 0.9428, 0.7791], ["O", 0.4706, 0.6219, 0.7201], ["O", 0.3083, 0.8048, 0.7191], ["Tm", 0.5095, 0.322, 0.6883], ["O", 0.6789, 0.9322, 0.8988], ["O", 0.4449, 0.2377, 0.7656], ["O", 0.0294, 0.1327, 0.7308], ["O", 0.158, 0.8169, 0.6622], ["O", 0.4905, 0.4876, 0.6628], ["O", 0.0063, 0.9938, 0.9577], ["O", 0.5516, 0.0244, 0.9586], ["O", 0.0202, 0.4947, 0.9615], ["O", 0.66, 0.3374, 0.9608], ["O", 0.9689, 0.1342, 0.9028], ["Y", 0.8348, 0.9577, 0.7487], ["O", 0.6478, 0.9334, 0.728], ["Tm", 0.8325, 0.6028, 0.8758], ["Tm", 0.1445, 0.77, 0.7517], ["O", 0.3248, 0.3042, 0.7158], ["O", 0.3371, 0.3068, 0.9017], ["O", 0.6315, 0.4911, 0.719], ["O", 0.8194, 0.1741, 0.6638], ["Tm", 0.8335, 0.3487, 0.687], ["Tm", 0.1562, 0.1601, 0.9282], ["Tm", 0.6474, 0.6703, 0.6888], ["O", 0.8262, 0.801, 0.7796], ["O", 0.0062, 0.0009, 0.8337], ["O", 0.1653, 0.9822, 0.7156], ["O", 0.5294, 0.9879, 0.7778], ["O", 0.8308, 0.2842, 0.9143], ["Tm", 0.3588, 0.8794, 0.9399], ["O", 0.1656, 0.4866, 0.8961], ["Y", 0.3058, 0.4788, 0.6889], ["O", 0.1733, 0.8366, 0.9603], ["Tm", 0.0101, 0.8242, 0.9316], ["Tm", 0.1977, 0.5049, 0.9413], ["Tm", 0.156, 0.6564, 0.8716], ["O", 0.4647, 0.6281, 0.78], ["O", 0.9492, 0.4897, 0.8545], ["O", 0.0349, 0.4164, 0.792], ["O", 0.6883, 0.273, 0.803]]}, "definitions": "The barrier for holes is the channel's valence edge less the insulator's, and that for electrons is the insulator's conduction edge less the channel's. By our own rule, the glass's valence edge passes over one filled level for every 20 anions, which in oxides usually puts it 0.2 to 0.7 eV under the highest, and with nitrogen can put it further. Its conduction edge passes over up to as many empty levels that are spread over fewer than ten atoms.", "run_times": ["r²SCAN and HSE06 on the channel's crystal in our DFT code (4 atoms): 11 s on 16 vCPUs (Intel Xeon).", "melt, quench and vibrations of the glass with PET-MAD, 6 runs (100 atoms): 1,908 to 2,593 s each on 4 vCPUs (AMD EPYC).", "r²SCAN relaxation of the glass in our DFT code, 6 runs (100 atoms): 196 to 420 s each on 16 vCPUs (AMD EPYC).", "levels of the glass in our DFT code, once with HSE06 and twice with dielectric-dependent PBE0, 6 runs (100 atoms): 284 to 430 s each on 16 vCPUs (AMD EPYC, Intel Xeon).", "melt and quench of the insulator on the channel with PET-MAD, 10 runs (277 atoms): 688 to 2,051 s each on 16 vCPUs (AMD EPYC, Intel Xeon).", "r²SCAN relaxation of the stack in our DFT code, 10 runs (367 atoms): 406 to 1,724 s each on 16 vCPUs (AMD EPYC, Intel Xeon)."]}